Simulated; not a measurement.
{"formula": "PbO", "space_group": "P4/nmm", "property": "a calculation that gave no result", "of": {"calculation": "a search for hops corrected by DFT", "settings": {"ion": "Pb", "by": "interstitial", "directions": 1}}, "method": {"name": "a search for hops corrected by DFT, for the crystal as relaxed in r²SCAN+rVV10", "program": "UPET 0.3.1, and the DFT code"}, "notes": ["The remaining notes are on the crystal's structure and ground state.", "The gap in r²SCAN+rVV10 is typically 20 to 30% too narrow, by our tests."], "structure": {"origin_choice": 2, "cell": {"a": 3.979, "c": 5.012}, "sites": [["Pb", "2c", 0.25, 0.25, 0.2363], ["O", "2a", 0.75, 0.25, 0]], "relaxed_in": "r²SCAN+rVV10", "starting_structure": "a measured one from the Crystallography Open Database"}, "ground_state": {"method": "r²SCAN+rVV10", "program": "dft", "energy_above_hull_meV_per_atom": 0, "magnetic_order": "none"}, "notes_on_the_results": {"notes": ["No barrier is given for interstitial Pb, since DFT didn't settle the saddle in 10 steps from the learned potential's structure. The search ran in the learned potential PET-MAD, in a supercell of 64 atoms that repeats every 11.3 Å, with the crystal's lattice held. The interstitial is made by adding Pb²⁺, against a uniform background charge. As the potential relaxes it in this supercell, without DFT, the interstitial can rest in several forms. Form A is at (0.19, 0.73, 0.50), with 2 O at 2.45 Å and 4 Pb at 2.92 to 3.02 Å. Form B, which is 0.01 eV higher, is a pair of Pb atoms 2.96 Å apart that share one Pb site. Form C, which is 0.15 eV higher, is a pair of Pb atoms 2.83 Å apart that share one Pb site. Form D, which is 0.20 eV higher, is at (0.25, 0.25, 0.71), with 4 O at 2.44 Å and 6 Pb at 2.95 to 3.09 Å. In r²SCAN+rVV10, form B is the lowest, and form D is 0.23 eV higher, form C is 0.23 eV higher and form A is 0.23 eV higher. Energies are counted from the interstitial's lowest form, and the potential's values, in the same supercell, are in brackets. Those, and the lengths of the hops, come from structures that the potential relaxed and DFT didn't. The interstitial's hop calculated in r²SCAN+rVV10 is one from form A to form C, in which 2 atoms move together, by 1.22 and 1.12 Å, with its saddle at 1.10 eV (0.16). DFT's steps broke off before they had settled the saddle at 1.10 eV, so that energy is only the last step's, and is no result. The potential's own energies, on structures that it relaxed and DFT didn't, give 0.16 eV in this supercell. Taken as they stand, DFT's give a path in the ab plane at 1.10 eV. That figure comes from a run that broke down, so it is no result. As the potential relaxes it, form A has equivalent places 0.6 Å apart, which the search counts as one. No saddle was sought for the step between them, so if the path needs that step, the barrier may be higher. DFT starts each form from the potential's structure, and can relax it into another, so two forms with one energy in DFT may have become the same. The potential's own figures are also in doubt, since the interstitial's forms shift against each other by 0.40 eV between supercells of 64 and 320 atoms. Within one search, any second potential only recalculates the energies, with no atom moved, and its figures aren't given here."]}, "run_times": {"this_calculation": ["The learned potential PET-MAD, relaxations and nudged elastic bands for an interstitial's hops (65 atoms, at least 5 paths, minima and saddles relaxed again with 321 atoms): 19 min on 16 vCPUs (AMD EPYC).", "The learned potential PET-MAD, finite-difference Hessian to precondition DFT's steps, 5 runs (65 atoms): 49 to 55 s each on 4 vCPUs (AMD EPYC), summing to 4.3 min.", "r²SCAN+rVV10 single point, 19 runs (65 atoms, 1 k-point, charged cell): 21 to 32 s each on 4 vCPUs (AMD EPYC), summing to 8.3 min.", "Together these used 6.0 vCPU-hours."]}}